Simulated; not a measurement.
{"formula": "Ag4Zn7Ga", "space_group": "P-3m1", "property": "orbital make-up of the electronic states", "method": {"name": "r²SCAN, with Löwdin's projections of the states", "program": "our DFT code", "known_error": "In our tests on 61 crystals, our DFT code and VASP agreed within 0.05 eV on a centre and 1 point on a share nine times in ten, but another choice of orbitals often changes a share by 10 to 60% of itself, and typically moves a centre by 0.1 eV, or by 0.3 for an early metal's d and 0.7 for a metal's p."}, "notes": ["Our DFT code projects the states on free atoms' orbitals, made orthogonal by Löwdin's method, and our own script averages over energy, so counts and shares are approximate.", "A shell's centre is the mean energy of the middle 80% of its filled states, over all its element's atoms, and its marks are the means around their 10% and 90% points. Its count includes its share of the bonds, so a formally empty shell has one too.", "In our tests against measurement (in arXiv:1505.05245 and arXiv:2007.11150), r²SCAN put the d states of Zn and Cd 1.6 to 3.2 eV too high.", "Energies are from the Fermi level, and states are counted down to −12 eV, or −17 for Zn 3d, Ga 4s and Ga 4p. A shell may have gaps between its marks, so its centre is a mean and needn't be a level. Weight in a distant band can pull a mark far out, and the centre too.", "Densities of states are of both spins, and are converged to about 5%, except beside narrow peaks and in dips. Those at the Fermi level are averaged over about 0.1 eV, so beside a steep edge they take in its tail."], "caution": "Some of these results are doubtful; see the notes after them.", "values": {"filled_shells": {"Ag 4d": {"electrons_per_atom": 9.9, "centre_eV": -5.36, "lower_mark_eV": -6.8, "upper_mark_eV": -4.1}, "Zn 3d": {"electrons_per_atom": 10.0, "centre_eV": -7.81, "lower_mark_eV": -8.3, "upper_mark_eV": -7.2}, "Ga 4s": {"electrons_per_atom": 1.4, "centre_eV": -5.94, "lower_mark_eV": -10.7, "upper_mark_eV": -1.2}, "Ga 4p": {"electrons_per_atom": 2.6, "centre_eV": -4.49, "lower_mark_eV": -9.3, "upper_mark_eV": -0.8}}, "states_at_the_fermi_level_per_eV_per_atom": 0.27, "mean_states_per_eV_per_atom_in_ranges_from_the_fermi_level": {"−1.5 to 0 eV": 0.26, "−0.3 to 0 eV": 0.25, "0 to 0.3 eV": 0.26, "0 to 1.5 eV": 0.27}, "shares_at_the_fermi_level_percent": {"Ga 4p": 9, "Ag 4d": 4, "Ga 4s": 3, "Zn 3d": 1, "the rest": 82}, "states_at_the_fermi_level_per_eV_per_atom_of_its_element": {"Ag 4d": 0.035, "Zn 3d": 0.006, "Ga 4s": 0.1, "Ga 4p": 0.3}}, "structure": {"cell": {"a": 2.851, "c": 26.447}, "sites": [["Ag", "2d", "1/3", "2/3", 0.0843], ["Ag", "2d", "1/3", "2/3", 0.3326], ["Zn", "1a", 0, 0, 0], ["Zn", "2c", 0, 0, 0.2485], ["Zn", "2d", "1/3", "2/3", 0.5837], ["Zn", "2d", "1/3", "2/3", 0.8312], ["Ga", "1b", 0, 0, 0.5]], "relaxed_in": "r²SCAN", "starting_structure": "a calculated one from the Alexandria database"}, "ground_state": {"method": "r²SCAN", "program": "our DFT code", "energy_above_hull_meV_per_atom": 55, "magnetic_order": "none"}, "notes_on_the_results": {"notes": ["Within 1.5 eV of the Fermi level the density of states, per eV and atom and averaged over about 0.1 eV, is highest (0.33) at +1.00 eV. Within 1.5 eV of the Fermi level it is lowest (0.22) at +0.40 eV.", "The rest of the states lies in shells that aren't named, such as most elements' outer s, or in no orbital, as between the atoms. At the Fermi level it is so large that the named shells are a poor description. Most metals' empty p shells aren't projected on, so their neighbours' counts and shares take in part of that weight."]}, "run_times": {"this_property": ["Our DFT code, r²SCAN single point with density of states (12 atoms, 588 k-points, 2,028-point k-mesh for the density of states): 24 s on 16 vCPUs (AMD EPYC)."]}}